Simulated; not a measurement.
{"formula": "Sr6AgZn", "space_group": "I4/mmm", "property": "orbital make-up of the electronic states", "method": {"name": "r²SCAN, with Löwdin's projections of the states", "program": "our DFT code", "known_error": "In our tests on 61 crystals, our DFT code and VASP agreed within 0.05 eV on a centre and 1 point on a share nine times in ten, but another choice of orbitals often changes a share by 10 to 60% of itself, and typically moves a centre by 0.1 eV, or by 0.3 for an early metal's d and 0.7 for a metal's p."}, "notes": ["Our DFT code projects the states on free atoms' orbitals, made orthogonal by Löwdin's method, and our own script averages over energy, so counts and shares are approximate.", "A shell's centre is the mean energy of the middle 80% of its filled states, over all its element's atoms, and its marks are the means around their 10% and 90% points. Its count includes its share of the bonds, so a formally empty shell has one too.", "In our tests against measurement (in arXiv:1505.05245 and arXiv:2007.11150), r²SCAN put the d states of Zn and Cd 1.6 to 3.2 eV too high.", "Energies are from the Fermi level, and states are counted down to −12 eV, or −17 for Zn 3d. A shell may have gaps between its marks, so its centre is a mean and needn't be a level. Weight in a distant band can pull a mark far out, and the centre too.", "Densities of states are of both spins, and are converged to about 5%, except beside narrow peaks and in dips. Those at the Fermi level are averaged over about 0.1 eV, so beside a steep edge they take in its tail.", "The rest of the states lies in shells that aren't named, such as most elements' outer s, or in no orbital, as between the atoms. Most metals' empty p shells aren't projected on, so their neighbours' counts and shares take in part of that weight.", "The empty d shell of Sr is projected on for the shares, and not for the counts.", "The d shell of Sr is wide enough to take in part of the neighbours' states, so its weight at the Fermi level can be too high."], "structure": {"cell": {"a": 5.666, "c": 21.032}, "sites": [["Sr", "4e", 0, 0, 0.2506], ["Sr", "8g", 0, 0.5, 0.0888], ["Ag", "2a", 0, 0, 0], ["Zn", "2b", 0, 0, 0.5]], "relaxed_in": "r²SCAN", "starting_structure": "a calculated one from the Alexandria database"}, "values": {"filled_shells": {"Ag 4d": {"electrons_per_atom": 9.9, "centre_eV": -4.77, "lower_mark_eV": -4.8, "upper_mark_eV": -4.7}, "Zn 3d": {"electrons_per_atom": 10.0, "centre_eV": -7.2, "lower_mark_eV": -7.2, "upper_mark_eV": -7.2}}, "states_at_the_fermi_level_per_eV_per_atom": 0.6, "mean_states_per_eV_per_atom_in_ranges_from_the_fermi_level": {"−1.5 to 0 eV": 0.67, "−0.3 to 0 eV": 0.8, "0 to 0.3 eV": 0.77, "0 to 1.5 eV": 1.11}, "shares_at_the_fermi_level_percent": {"Sr 4d": 70, "Ag 4d": 1, "the rest": 29}, "states_at_the_fermi_level_per_eV_per_atom_of_its_element": {"Sr 4d": 0.56, "Ag 4d": 0.033, "Zn 3d": 0.004}}, "ground_state": {"method": "r²SCAN", "program": "our DFT code", "energy_above_hull_meV_per_atom": null, "magnetic_order": "antiferromagnetic", "kind_of_order_is_decided_in_this_method": false}, "notes_on_the_results": {"notes": ["Within 1.5 eV of the Fermi level the density of states, per eV and atom and averaged over about 0.1 eV, is highest (1.53) at +1.15 eV. Within 1.5 eV of the Fermi level it is lowest (0.40) at −1.30 eV.", "The remaining notes are on the crystal's structure and ground state.", "The magnetic order is undecided, since the lowest states are too close to rank with confidence. The spin density's absolute value adds up to 2.29 μB per formula unit, and the moments within atomic spheres, without their signs, to 0.08. Before it's relaxed, this state lies 9.8 meV per atom below the one without spin. Another pattern of the spins is too close in energy to rank, so the pattern is in doubt, and with it the bands near the Fermi level. DFT often gives a metal weak moments that the real one lacks, so this one's may not be real.", "The energy above the hull has no value, since the competing phases weren't searched for spins that no one atom holds, which could lower them too."]}, "run_times": {"this_property": ["Our DFT code, r²SCAN single point with density of states, 2 runs (8 atoms, 7×7×7 k-mesh, 12×12×12 k-mesh for the density of states, spin-polarised): 19 min each on 4 vCPUs (Intel Xeon).", "Our DFT code, r²SCAN single point with density of states, 2 runs (8 atoms, 7×7×7 k-mesh, 12×12×12 k-mesh for the density of states, spin-polarised): 2.6 to 3.3 min each on 16 vCPUs (Intel Xeon).", "Together these used 4.1 vCPU-hours.", "Of these, the runs added for the analysis of the shells (methods run: r²SCAN) used 2.0 vCPU-hours.", "Of these, the runs added for the analysis of the Fermi level (methods run: r²SCAN) used 2.1 vCPU-hours.", "A calculation may also rest on runs that weren't added for it."]}}